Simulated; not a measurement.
{"formula": "La2Pt2Au3", "space_group": "C2/m", "property": "electric field gradients and quadrupole couplings", "method": {"name": "r²SCAN", "program": "dft", "known_error": "These runs use's own PAW data, which differ from the ground state's."}, "notes": ["The gradients are for atoms at rest. Vzz is the tensor's principal value of largest size. A coupling is the size of eQVzz/h, for the isotope's tabulated quadrupole moment Q (Stone, IAEA, INDC(NDS)-0833, 2021). A site's number counts its element's sites in the structure's order.", "Spin–orbit coupling is left out, which can move the gradients at and beside Pt and Au. In our tests it moved some heavy elements' by next to nothing, and Bi's in Bi₂Se₃ by over half.", "We haven't compared a gradient at Pt with measurement, so the known error doesn't cover it."], "caution": "Some of these results are doubtful; see the notes after them.", "structure": {"cell": {"a": 10.291, "b": 4.241, "c": 7.144, "beta": 97.87}, "sites": [["La", "4i", 0.3835, 0, 0.6772], ["Pt", "4i", 0.0944, 0, 0.6485], ["Au", "2a", 0, 0, 0], ["Au", "4i", 0.3009, 0, 0.1219]], "relaxed_in": "r²SCAN", "starting_structure": "a calculated one from the Alexandria database"}, "values": {"sites": {"La": {"Vzz_1e21_V_per_m2": 7.05, "asymmetry": 0.72, "isotope": "139La", "quadrupole_coupling_size_MHz": 35.1, "highest_NQR_line_MHz": 7.11}, "Pt": {"Vzz_1e21_V_per_m2": 30.0, "asymmetry": 0.7}, "Au1": {"Vzz_1e21_V_per_m2": -29.1, "asymmetry": 0.21, "Vzz_axis": "at 29° to its shortest bond (to Pt)", "isotope": "197Au", "quadrupole_coupling_size_MHz": 384, "highest_NQR_line_MHz": 194}, "Au2": {"Vzz_1e21_V_per_m2": 22.1, "asymmetry": 0.2, "Vzz_axis": "at 87° to its shortest bond (to Pt)", "isotope": "197Au", "quadrupole_coupling_size_MHz": 293, "highest_NQR_line_MHz": 147}}}, "ground_state": {"method": "r²SCAN", "program": "dft", "energy_above_hull_meV_per_atom": 55, "magnetic_order": "none"}, "notes_on_the_results": {"notes": ["By Löwdin's projections in the DFT code, Au1's d orbitals hold 9.70 electrons, and dxy + dx²−y² − (dxz + dyz)/2 − dz² is −0.01, with z along the axis of Vzz; Au2's d orbitals hold 9.68 electrons, and dxy + dx²−y² − (dxz + dyz)/2 − dz² is −0.01, with z along the axis of Vzz. These counts move charge from anions to cations, so they compare only between sites with like neighbours, and to about 0.03 electron. A positive imbalance makes Vzz more positive, but uneven p orbitals, which aren't counted, often outweigh it.", "The gradient at Pt is what is left of large parts that cancel.", "The gradient at Au1 and Au2 is less sure than the known error says. Those of linear gold(I) were 11 to 38% too small, and those of square-planar gold(III) up to 1.9 mm/s off, most of all where the measured one is near zero.", "At La and Pt, a coarser mesh of k-points may change the gradient by up to a quarter, or by 0.04 × 10²¹ V/m² where it is small."]}, "run_times": {"this_property": ["r²SCAN single point with electric field gradients (7 atoms, 2,916 k-points): 73 s on 16 vCPUs (Intel Xeon).", "r²SCAN single point with electric field gradients on a coarser k-mesh as a check (7 atoms, 1,350 k-points): 62 s on 4 vCPUs (Intel Xeon).", "r²SCAN single point (7 atoms, 576 k-points): 15 s on 16 vCPUs (AMD EPYC).", "Together these used 28 vCPU-minutes."]}}